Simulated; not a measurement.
{"formula": "SnTe", "space_group": "Fm-3m", "property": "a first look at the phonon spectrum and its stability", "method": {"name": "harmonic phonons in a learned potential, starting from the crystal as relaxed in r²SCAN+rVV10", "program": "the learned potential PET-OMat", "settings": {"potential": "PET-OMat"}, "run_in": "PET-OMat", "by_quantity": ["highest phonon at Γ without LO–TO splitting: PET-OMat, harmonic, on a structure that the potential relaxed and DFT didn't; negative for an imaginary frequency, so the structure is unstable in this method"], "in_general": "The potential, and not DFT, relaxes the crystal. Force constants come from moving each atom in a supercell. A potential has no electric fields or spins, so the LO–TO splitting is missing. In PET-MAD, 14 of 217 non-magnetic crystals known at room temperature have imaginary modes, and nine in ten of the stable ones' entropies lie within 8% of measured ones (CRC Handbook; Robie and Hemingway, 1995). The potential gives the forces, and no DFT is run. Our own scripts relax the crystal, and find the force constants and frequencies at the calculated wavevectors. phonopy interpolates, and the scripts sum over its modes."}, "notes": ["Dispersion: every mode's frequency in cm⁻¹ along three lines from Γ, in the reciprocal axes of the conventional cell, up to the wave that doubles the primitive cell. A point with * is interpolated."], "caution": "Some of these results are doubtful; see the notes after them.", "structure": {"cell": {"a": 6.33}, "sites": [["Sn", "4a", 0, 0, 0], ["Te", "4b", 0.5, 0.5, 0.5]], "relaxed_in": "r²SCAN+rVV10", "starting_structure": "a measured one from the Crystallography Open Database"}, "values": {"has_no_imaginary_phonon_by_a_learned_potential": false, "lowest_optical_phonon_at_Γ_(negative_if_imaginary)_by_a_learned_potential_in_cm⁻¹": -28, "highest_phonon_at_Γ_without_the_LO_shift_by_a_learned_potential_in_cm⁻¹": -28, "lowest_phonon_among_the_waves_that_double_the_cell_(negative_if_imaginary)_by_a_learned_potential_in_cm⁻¹": 27, "most_imaginary_phonon_(negative_or_0_if_there_is_none)_by_a_learned_potential_in_cm⁻¹": -28, "top_of_the_phonon_spectrum_by_a_learned_potential_in_cm⁻¹": 141, "mean_phonon_frequency_by_a_learned_potential_in_cm⁻¹": null, "ratio_of_the_lowest_phonon_gap's_upper_edge_to_its_lower_(1_if_there_is_no_gap)_by_a_learned_potential": null, "zero-point_energy_by_a_learned_potential_in_meV_per_atom": null, "vibrational_entropy_at_298_K_by_a_learned_potential_in_J/(K·mol_of_atoms)": null, "harmonic_heat_capacity_at_298_K_by_a_learned_potential_in_J/(K·mol_of_atoms)": null}, "notes_on_the_results": {"notes": ["Harmonic phonons in the learned potential PET-OMat, which learned PBE, from moving each atom in a supercell at least 22 Å across. The potential itself relaxed the crystal, to 32.84 Å³ per atom, and every value here is for that structure, which DFT didn't relax. The potential has no electric fields, so a polar insulator's LO–TO splitting is missing, and the top of its spectrum may be too low.", "Stability: there are imaginary modes at 1 of the 11 wavevectors that were calculated. The lowest mode is 28i cm⁻¹ at Γ. It has 52% of its kinetic energy on Sn and 48% on Te. So in this potential the crystal would distort at 0 K. A potential can invent such a mode, and only DFT can settle it.", "At Γ the optical modes are at 28i (×3) cm⁻¹. The whole spectrum's top is 141 cm⁻¹.", "On the zone's boundary, where a wave doubles the cell, the lowest mode at each point is 27 cm⁻¹ at X and 70 cm⁻¹ at L.", "The following don't count as values, since they need every mode to be real. With every imaginary mode, which is 0.1% of all, taken as a real one of the same size, the sums over the zone give a mean frequency of 72 cm⁻¹, a zero-point energy of 13.4 meV per atom, and at 298 K an entropy of 53.3 and a heat capacity of 24.7 J/(K·mol of atoms).", "Along (ζ, 0, 0), ζ = 0: 28i (×3), 0 (×3); ζ = 1/4*: 15 (×2), 21 (×2), 48, 113; ζ = 1/2: 27 (×2), 38 (×2), 84, 103; ζ = 3/4*: 29 (×2), 48 (×2), 64, 86; ζ = 1: 27 (×2), 39, 52 (×2), 68.", "Along (ζ, ζ, 0), ζ = 0: as above; ζ = 1/4: 22, 28, 41, 58, 86, 132; ζ = 1/2: 40, 57, 67, 93, 98, 107; ζ = 3/4: 43, 51, 66, 66, 84, 100; ζ = 1: 27 (×2), 39, 52 (×2), 68.", "Along (ζ, ζ, ζ), ζ = 0: as above; ζ = 1/8*: 24 (×2), 33, 50 (×2), 94; ζ = 1/4*: 45 (×2), 60, 88 (×2), 139; ζ = 3/8*: 61 (×2), 88, 97 (×2), 131; ζ = 1/2: 70 (×2), 94 (×2), 103, 117."], "on_the_method": {"caveats": ["Stability: there are imaginary modes at 1 of the 11 wavevectors that were calculated.", "The following don't count as values, since they need every mode to be real. With every imaginary mode, which is 0.1% of all, taken as a real one of the same size, the sums over the zone give a mean frequency of 72 cm⁻¹, a zero-point energy of 13.4 meV per atom, and at 298 K an entropy of 53.3 and a heat capacity of 24.7 J/(K·mol of atoms)."]}}, "run_times": {"this_calculation": ["The learned potential PET-OMat, relaxation, and finite-displacement phonons in a supercell (256 atoms, 12 displacements): 15 s on 4 vCPUs (AMD EPYC).", "phonopy, phonon spectrum and thermal properties from given force constants (2 atoms): 1 s on 4 vCPUs (Intel Xeon).", "phonopy, phonon dispersion from given force constants (2 atoms): 1 s on 4 vCPUs (Intel Xeon).", "Together these used 68 vCPU-seconds."]}}